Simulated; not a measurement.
{"formula": "Rb2KTl3Br6", "space_group": "C2/m", "property": "band gap", "method": {"name": "HSE06, without phonons or spin–orbit coupling, but for the values that name the coupling", "program": "dft", "known_error": "In our tests on ten halides of Tl or Pb, HSE06 without spin–orbit coupling missed the measured gap by 0.3 eV on average, either way."}, "notes": ["The change that spin–orbit coupling makes to the gap is from HSE06 made self-consistent with it.", "In our tests on five halides of Tl or Pb, HSE06's gap with the coupling was 0.4 to 1.0 eV narrower than the measured one.", "Coordinates of k are in the reciprocal axes of the conventional cell."], "values": {"band_gap_eV": 4.13, "gap_type": "direct", "valence_top_at": "zone-boundary point k = (1, 0, −0.5)", "conduction_bottom_at": "zone-boundary point k = (1, 0, −0.5)", "least_direct_gap_eV": 4.13, "band_gap_with_spin_orbit_eV": 3.91, "least_direct_gap_with_spin_orbit_eV": 3.91}, "structure": {"cell": {"a": 20.583, "b": 4.715, "c": 9.462, "beta": 103.29}, "sites": [["Rb", "4i", 0.3344, 0, 0.6693], ["K", "2a", 0, 0, 0], ["Tl", "2c", 0, 0, 0.5], ["Tl", "4i", 0.3325, 0, 0.1656], ["Br", "4i", 0.1629, 0, 0.0752], ["Br", "4i", 0.165, 0, 0.5856], ["Br", "4i", 0.4967, 0, 0.2439]], "relaxed_in": "r²SCAN+rVV10", "starting_structure": "a calculated one from the Alexandria database"}, "ground_state": {"method": "r²SCAN+rVV10", "program": "dft", "energy_above_hull_meV_per_atom": 23, "band_gap_eV": 3.61, "band_gap_with_spin_orbit_eV": 3.38, "magnetic_order": "none"}, "run_times": {"this_property": ["HSE06 single point with band energies (12 atoms, 15 k-points, bands at 8 k-points): 9 s on 16 vCPUs (AMD EPYC).", "HSE06 single point (12 atoms, 10 k-points): 12 s on 16 vCPUs (Intel Xeon).", "HSE06+SOC single point (12 atoms, 10 k-points): 63 s on 16 vCPUs (Intel Xeon).", "Together these used 22 vCPU-minutes."]}}